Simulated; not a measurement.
{"formula": "Pd5Te2", "space_group": "C2/c", "property": "orbital make-up of the electronic states", "method": {"name": "r²SCAN, with Löwdin's projections of the states", "program": "our DFT code", "known_error": "In our tests on 61 crystals, our DFT code and VASP agreed within 0.05 eV on a centre and 1 point on a share nine times in ten, but another choice of orbitals often changes a share by 10 to 60% of itself, and typically moves a centre by 0.1 eV, or by 0.3 for an early metal's d and 0.7 for a metal's p."}, "notes": ["Our DFT code projects the states on free atoms' orbitals, made orthogonal by Löwdin's method, and our own script averages over energy, so counts and shares are approximate.", "A shell's centre is the mean energy of the middle 80% of its filled states, over all its element's atoms, and its marks are the means around their 10% and 90% points. Its count includes its share of the bonds, so a formally empty shell has one too.", "Energies are from the Fermi level, and states are counted down to −12 eV, or −17 for Te 5s and Te 5p. A shell may have gaps between its marks, so its centre is a mean and needn't be a level. Weight in a distant band can pull a mark far out, and the centre too.", "Densities of states are of both spins, and are converged to about 5%, except beside narrow peaks and in dips. Those at the Fermi level are averaged over about 0.1 eV, so beside a steep edge they take in its tail.", "The rest of the states lies in shells that aren't named, such as most elements' outer s, or in no orbital, as between the atoms. Most metals' empty p shells aren't projected on, so their neighbours' counts and shares take in part of that weight.", "These states are calculated without spin–orbit coupling, which would split Te 5p."], "caution": "The crystal's structure or ground state is in some doubt; see the notes after the results.", "values": {"filled_shells": {"Pd 4d": {"electrons_per_atom": 9.3, "centre_eV": -2.74, "lower_mark_eV": -4.7, "upper_mark_eV": -1.1}, "Te 5s": {"electrons_per_atom": 1.7, "centre_eV": -12.4, "lower_mark_eV": -13.4, "upper_mark_eV": -5.1}, "Te 5p": {"electrons_per_atom": 3.9, "centre_eV": -4.74, "lower_mark_eV": -6.6, "upper_mark_eV": -0.8}}, "states_at_the_fermi_level_per_eV_per_atom": 0.54, "mean_states_per_eV_per_atom_in_ranges_from_the_fermi_level": {"−1.5 to 0 eV": 0.93, "−0.3 to 0 eV": 0.58, "0 to 0.3 eV": 0.46, "0 to 1.5 eV": 0.4}, "shares_at_the_fermi_level_percent": {"Pd 4d": 56, "Te 5p": 30, "Te 5s": 4, "the rest": 9}, "states_at_the_fermi_level_per_eV_per_atom_of_its_element": {"Pd 4d": 0.42, "Te 5s": 0.073, "Te 5p": 0.57}}, "structure": {"cell": {"a": 12.107, "b": 6.794, "c": 6.241, "beta": 100.19}, "sites": [["Pd", "4e", 0, 0.0548, 0.25], ["Pd", "8f", 0.111, 0.278, 0.9494], ["Pd", "8f", 0.2348, 0.0279, 0.7067], ["Te", "8f", 0.1078, 0.3119, 0.5202]], "relaxed_in": "r²SCAN", "starting_structure": "a calculated one from the Alexandria database"}, "ground_state": {"method": "r²SCAN", "program": "our DFT code", "energy_above_hull_meV_per_atom": 72, "magnetic_order": "none"}, "notes_on_the_results": {"notes": ["Within 1.5 eV of the Fermi level the density of states, per eV and atom and averaged over about 0.1 eV, is highest (1.63) at the lower end of that range. Within 1.5 eV of the Fermi level it is lowest (0.26) at the upper end of that range.", "The remaining notes are on the crystal's structure and ground state.", "Another structure of this formula, one from OQMD in space group C2/m, lies 40 meV per atom below the crystal."]}, "run_times": {"this_property": ["Our DFT code, r²SCAN single point with density of states (14 atoms, 6×6×6 k-mesh, 11×11×11 k-mesh for the density of states): 49 s on 16 vCPUs (AMD EPYC)."]}}